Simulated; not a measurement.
{"formula": "BaB6", "space_group": "Pm-3m", "property": "the elastic constants, and the bulk, shear and Young's moduli", "method": {"name": "small strains, starting from the crystal as relaxed in vdW-DF-cx", "program": "VASP 6.6.1", "run_in": "vdW-DF-cx", "as_run": ["VASP strained the relaxed crystal, in vdW-DF-cx."], "in_general": "The cell is strained slightly along each independent direction, its atoms are relaxed, and the elastic constants are read from the stresses, in the ground state's own method and magnetic order. The moduli are Hill's means for a dense polycrystal at 0 K. They say how a perfect crystal gives at first, and nothing of when it yields or breaks. Our DFT code, VASP or ABINIT gives the forces and stresses, and our own scripts fit the constants to them. Outside our DFT code they also relax the atoms, and they correct VASP's stress for its cutoff."}, "notes": ["VASP strained the relaxed crystal, in vdW-DF-cx."], "values": {"bulk_modulus_in_GPa": 149, "shear_modulus_in_GPa": 133, "Young's_modulus_in_GPa": 307}, "structure": {"cell": {"a": 4.257}, "sites": [["Ba", "1a", 0, 0, 0], ["B", "6f", 0.2039, 0.5, 0.5]], "relaxed_in": "vdW-DF-cx", "starting_structure": "a measured one from the Crystallography Open Database"}, "notes_on_the_results": {"notes": ["Elastic constants in GPa (atoms relaxed under strains of about 1%): C₁₁ = 393, C₁₂ = 26.4, C₄₄ = 106.", "A polycrystal, by Hill's mean: bulk modulus 149 GPa, shear modulus 133 GPa, Young's modulus 307 GPa, Poisson's ratio 0.16."]}, "run_times": {"this_calculation": ["The learned potential PET-OMat, finite-difference Hessian to precondition DFT's relaxation, 2 runs (7 atoms): 11 s each on 4 vCPUs (AMD EPYC).", "VASP, vdW-DF-cx relaxation in a fixed cell for the elastic constants, 2 runs (7 atoms, 16×16×16 k-mesh, 3 steps): 3.0 to 5.0 min each on 16 vCPUs (AMD EPYC).", "Together these used 2.2 vCPU-hours."]}}